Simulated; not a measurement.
{"formula": "RbPrBeF6", "space_group": "P2_1/m", "property": "refractive index and optical absorption", "method": {"name": "r²SCAN by independent particles, moved to HSE06's gap, without excitons, local fields, phonons or spin–orbit coupling", "program": "our DFT code", "known_error": "We have no test with 4f electrons held in the core, and in our tests on 54 other crystals with direct gaps over 1.2 eV, it missed the refractive index measured below the gap by 3% on average."}, "notes": ["The 4f electrons of Pr are held in the core, so every transition from or to them is missing, and the real crystal can absorb light below these onsets.", "The onsets rest on HSE06's gap, which is too narrow in such halides, and leave out excitons, which lower a real edge and so take back part of that error. In our tests on five, that gap lay from 1.5 eV under the measured edge of absorption to 0.3 above it.", "The remaining notes are on the crystal's structure and ground state.", "Pr is calculated as trivalent, with its 4f electrons held in the core, so their moment and levels are left out. Its PAW file is pslibrary's, regenerated with an added f projector that was set by agreement with VASP.", "Pr's filled 4f level can really lie above the anions' bands, and narrow the gap greatly.", "The gap in r²SCAN is usually too narrow, unless a real 4f level lies inside it."], "values": {"refractive_index_at_long_wavelengths": 1.46, "electronic_permittivity": 2.13, "refractive_index_at_589_nm": 1.47, "refractive_index_at_589_nm_by_polarisation": {"at 56° from c": 1.46, "at 33° from a": 1.47, "along b": 1.47}, "birefringence_at_long_wavelengths": 0.012, "birefringence_at_589_nm": 0.012, "abbe_number": 100, "onset_of_direct_absorption_at_1_per_μm_eV": 9.72, "onset_above_band_gap_eV": 0.18, "onset_of_direct_absorption_at_10_per_μm_eV": 10.18, "direct_absorption_at_589_nm_per_μm": 0, "efficiency_of_an_ideal_solar_cell_0.5_μm_thick_by_direct_absorption_percent": 0.0}, "structure": {"cell": {"a": 6.492, "b": 6.105, "c": 7.376, "beta": 112.98}, "sites": [["Rb", "2e", 0.081, 0.25, 0.2194], ["Pr", "2e", 0.3868, 0.25, 0.8165], ["Be", "2e", 0.7651, 0.25, 0.5307], ["F", "2e", 0.5567, 0.25, 0.581], ["F", "2e", 0.9801, 0.25, 0.7237], ["F", "4f", 0.2329, 0.5453, 0.5933], ["F", "4f", 0.3121, 0.5023, 0.0309]], "relaxed_in": "r²SCAN", "starting_structure": "a guess, made by putting other elements into another crystal's structure, and relaxing or resizing it with learned potentials"}, "ground_state": {"method": "r²SCAN", "program": "our DFT code", "energy_above_hull_meV_per_atom": 2, "magnetic_order_without_4f_moments": "none"}, "notes_on_the_results": {"notes": ["Every transition is moved up by 1.42 eV, which makes the least direct gap 9.62 eV, as in HSE06. The band gap in HSE06 is 9.53 eV, and without phonons nothing is absorbed between the two.", "The transition across r²SCAN's least direct gap, at Γ, is forbidden or nearly so: its Kane energy 2|p|²/m is under 0.01 eV. The first transition at that point whose mean Kane energy is 1 eV or more lies 0.06 eV higher.", "Some polarisation reaches 1 per μm at 9.67 eV, and at 9.92 eV all of them do, a spread of 0.24 eV. The first polarisation lies at 6° from a and the last nearly perpendicular to the ab plane, 87° apart.", "Up to 17 eV, the mean ε₂, smoothed by 0.1 eV, has peaks of 3.3 at 12.5 eV and 1.5 at 14.8 eV."]}, "run_times": {"this_property": ["Our DFT code, HSE06 single point with band energies (18 atoms, 3×3×3 k-mesh, bands at 8 k-points): 91 s on 16 vCPUs (Intel Xeon).", "Our DFT code, r²SCAN single point with independent-particle optics, 2 runs (18 atoms, 72 k-points): 47 s (1 k-point for the optics, 56 empty bands) and 12 min (79 empty bands, k·p interpolation between the k-points) on 4 vCPUs (Intel Xeon).", "Together these used 75 vCPU-minutes."]}}